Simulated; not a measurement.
{"material": "amorphous As₄₇Ge₁₃Se₄₀", "nominal_atomic_percent": {"As": 47.0, "Ge": 13.0, "Se": 40.0}, "how_its_cells_were_made": "A learned potential (a NEP) cooled 6 melts of about 100 atoms (starting temperature 1200 K) at 0.7 K/ps, under 0.3 GPa, and another, PET-MAD, annealed them. VASP, in r²SCAN+rVV10 without spin, then relaxed each glass's atoms and volume at 0 K. The melts were cooled under a load, which was chosen to bring six trial glasses near their measured densities. So fast a quench leaves more disorder than a real glass has, and the composition may really crystallise or unmix.", "cell": "Number 4 of 6. One cell's values scatter about the glass's.", "atoms_in_the_cell": {"As": 48, "Ge": 13, "Se": 41}, "structure": {"method": "A learned potential's quench, last relaxed in r²SCAN+rVV10 by our DFT code.", "cubic_cell_side_angstrom": 14.384, "positions_angstrom": {"As": [[6.22, 9.75, 9.33], [11.65, 10.92, 4.1], [8.01, 0.78, 5.58], [12.86, 12.84, 2.99], [4.61, 2.7, 6.62], [2.92, 11.59, 6.41], [6.96, 13.04, 11.04], [12.49, 14.14, 12.87], [9.27, 3.4, 7.95], [5.12, 10.49, 6.52], [9.31, 13.29, 4.54], [2.5, 10.85, 8.78], [13.66, 10.24, 5.38], [0.04, 0.08, 8.41], [11.75, 1.83, 14.09], [4.0, 13.47, 13.8], [4.39, 13.55, 6.71], [13.8, 2.36, 9.2], [2.97, 12.96, 10.05], [13.09, 3.54, 7.16], [1.57, 7.29, 1.69], [5.41, 13.4, 4.42], [1.32, 8.2, 6.48], [0.44, 6.49, 8.08], [6.36, 4.04, 9.69], [6.97, 12.02, 8.84], [2.47, 3.33, 9.06], [12.69, 10.05, 7.69], [9.6, 3.52, 3.96], [10.07, 13.34, 1.18], [9.41, 11.83, 8.68], [6.89, 9.28, 11.63], [8.19, 11.27, 12.25], [4.68, 2.25, 9.12], [11.03, 0.11, 3.17], [11.39, 4.24, 8.81], [8.93, 5.05, 2.1], [6.83, 7.69, 5.85], [12.04, 1.82, 5.7], [4.89, 12.04, 1.31], [12.96, 7.95, 8.88], [2.77, 4.59, 12.81], [9.97, 1.27, 6.99], [13.0, 14.01, 6.4], [12.24, 9.11, 2.45], [4.57, 8.1, 6.76], [0.1, 11.54, 8.49], [12.07, 0.62, 9.06]], "Ge": [[1.09, 12.61, 11.64], [2.99, 5.29, 10.44], [4.68, 5.44, 1.22], [5.5, 2.4, 13.33], [9.18, 8.17, 0.76], [10.8, 5.28, 13.49], [14.11, 6.17, 13.64], [4.7, 12.24, 11.74], [11.03, 6.58, 8.13], [14.21, 9.89, 13.74], [9.01, 4.8, 5.94], [5.49, 8.44, 1.16], [7.87, 8.56, 7.96]], "Se": [[8.72, 6.48, 13.45], [3.06, 7.34, 5.05], [2.43, 5.02, 1.76], [1.58, 11.64, 13.72], [12.2, 6.94, 12.52], [6.15, 0.21, 14.01], [4.69, 9.92, 12.32], [3.54, 13.29, 2.83], [10.54, 6.62, 5.82], [7.58, 2.28, 3.76], [1.52, 7.75, 13.59], [1.65, 7.22, 10.04], [5.68, 3.3, 1.14], [9.53, 0.92, 14.24], [7.42, 9.76, 0.85], [9.95, 10.67, 10.75], [0.22, 0.44, 12.02], [11.2, 3.28, 12.23], [3.71, 9.95, 1.63], [5.05, 6.9, 13.77], [13.76, 6.24, 1.61], [11.16, 4.54, 1.34], [5.67, 6.81, 2.9], [13.79, 11.21, 10.74], [3.32, 2.26, 12.41], [13.87, 7.87, 4.95], [2.91, 4.4, 6.93], [0.12, 13.67, 4.53], [9.35, 7.27, 2.94], [6.69, 5.33, 6.18], [9.35, 10.13, 6.97], [7.13, 3.34, 11.88], [9.02, 6.99, 9.36], [8.07, 13.06, 2.49], [0.4, 4.15, 12.62], [10.95, 9.73, 0.47], [10.98, 14.29, 11.01], [6.13, 11.1, 4.41], [5.17, 6.06, 9.96], [2.93, 0.99, 6.16], [14.36, 10.03, 1.81]]}}, "density": {"method": "The volume that VASP's r²SCAN+rVV10 gave after the learned potential's quench.", "known_error": "It was about 4% under the measured density in 32 chalcogenide glasses and films.", "g_per_cm3": 4.34}, "thermal_conductivity": {"method": "Calculated by the harmonic theory of Allen and Feldman, in r²SCAN+rVV10 without spin, by our plane-wave PAW DFT code. That relaxed the cell's atoms again at its volume, to 0.003 eV/Å, and found its force constants by perturbation theory, at 300 eV and Γ. They were interpolated to 4×4×4 wavevectors, with the long-ranged forces of the Born charges. A mode's diffusivity sums its couplings to the others by the heat flux, and we gave that sum's delta function a Gaussian's standard deviation of 0.43 meV, which is four spacings of the lower half of the modes. The modes have Bose–Einstein statistics, and the structure is frozen at every temperature. Anharmonicity, the long free paths of sound waves, any electrons' heat and a film's interfaces are left out.", "known_error": "It usually reads low, and it failed its check on changes. For about 35 chalcogenide glasses and films at room temperature, it gave a median of about 0.75 of the measured value, and 0.6 to 1.15 for eight in ten. Most bulk selenides read about 0.7, as did Ge₂Sb₂Te₅, the best-measured film, while one laboratory's films and two Te-rich glasses mostly read high. It followed the changes among bulk Ge–Ga–Se glasses, but among like tellurides it did worse than assuming none. Other temperatures are unchecked, and many such glasses soften or crystallise below 600 K.", "at_300_k_w_per_m_k": 0.149, "along_x_y_and_z_at_300_k_w_per_m_k": [0.153, 0.156, 0.136], "by_temperature_w_per_m_k": {"100 K": 0.132, "150 K": 0.141, "200 K": 0.145, "250 K": 0.148, "300 K": 0.149, "400 K": 0.15, "500 K": 0.151, "600 K": 0.151}}, "dielectric_response": {"method": "Perturbation theory in r²SCAN+rVV10 by our DFT code, on one shifted k-point, with the ions' part from the harmonic modes at Γ. One soft mode can dominate that part in a cell.", "known_error": "These weren't checked against measurements, and defect levels in a quenched cell's gap can inflate them. In 99 chalcogenide cells the electronic constant was a median 6% above that of a method in VASP, and the static one 9%. In this cell, the program warned that the k-points may be too few for this response.", "electronic_dielectric_constant": 8.47, "static_dielectric_constant": 10.4, "mean_born_charges_e": {"As": 0.46, "Ge": 2.23, "Se": -1.24}}, "run_times": ["r²SCAN+rVV10 relaxation, perturbation theory with a field and Allen–Feldman sums in our DFT code (102 atoms): 1,099 s on 16 vCPUs (AMD EPYC)."]}